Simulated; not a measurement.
{"formula": "Li2Te", "space_group": "Fm-3m", "property": "relaxed structure and ground state", "method": {"name": "r²SCANh", "program": "dft", "in_general": "The crystal is relaxed with density functional theory in a plane-wave PAW code, using r²SCANh, a hybrid of r²SCAN with a tenth of exact exchange, with spin. DFT starts from a learned potential's guess (PET-MAD or PET-OMat) where that lies near the starting structure, and from the starting structure too where the guess goes far. A few collinear magnetic orders are tried wherever a moment survives, and the relaxation keeps the starting symmetry unless such an order lowers it. All this is at 0 K, for perfectly ordered crystals, without zero-point energy, spin–orbit coupling, a Hubbard U or long-range dispersion forces. Here r²SCAN relaxes each crystal first and searches its magnetic orders. r²SCANh then relaxes it again on a coarser k-mesh, and its energy is corrected to the usual mesh by the change that r²SCAN shows between the two. That leaves an error of about 2 meV per atom in an insulator, and up to 20 in a metal. Where both functionals give a crystal no moments and a gap of over 0.15 eV, and r²SCAN shows that the coarser mesh displaces its structure, that is corrected in the same way.", "caveats": ["Spin–orbit coupling, which is left out, may narrow this gap. In our tests on 257 tellurides, pooled over methods from PBE and r²SCAN to hybrids and G₀W₀, it took 0.2 eV off the gap in the median, and up to 0.6."]}, "values": {"volume_Å3_per_atom": 23.01, "density_g_per_cm3": 3.4, "formation_energy_eV_per_atom": -1.232, "band_gap_eV": 3.4, "least_direct_gap_eV": 4.3, "magnetic_order": "none"}, "structure": {"cell": {"a": 6.512}, "sites": [["Li", "8c", 0.25, 0.25, 0.25], ["Te", "4a", 0, 0, 0]], "relaxed_in": "r²SCANh", "starting_structure": "a measured one from the Crystallography Open Database", "before_relaxation": {"space_group": "Fm-3m", "cell": {"a": 6.504}, "sites": [["Li", "8c", 0.25, 0.25, 0.25], ["Te", "4a", 0, 0, 0]]}}, "measured": ["Measured at an unlisted temperature: a = 6.504 Å (Zintl et al., Zeitschrift für Elektrochemie und angewandte physikalische Chemie 40, 588, 1934; COD 1010875). Cells that old were often given in kX units, and so may be 0.2% too short. The relaxed volume is 0.4% larger."], "notes_on_the_results": {"notes": ["Relaxed Li₂Te: space group Fm-3m, 3 atoms in the primitive cell, 23.01 Å³ per atom, 3.40 g/cm³", "Neighbours: Li has 4 Te at 2.82 Å [LiTe₄ tetrahedron]. Te has 8 Li at 2.82 Å [TeLi₈ cube]. The shortest Li–Li distance is 3.26 Å.", "Formation energy: −1.232 eV per atom, from bcc Li (space group Im-3m) and trigonal Te (space group P3_121).", "Magnetism: no moments.", "r²SCAN had relaxed the crystal to 23.01 Å³ per atom.", "Band gap (r²SCANh): 3.40 eV, indirect, from Γ to X. The least direct gap is 4.30 eV, at Γ. Spin–orbit coupling, which is left out, may narrow this gap. In our tests on 257 tellurides, pooled over methods from PBE and r²SCAN to hybrids and G₀W₀, it took 0.2 eV off the gap in the median, and up to 0.6. On this structure r²SCAN's gap is 2.94 eV, and its least direct gap is 3.83 eV."]}, "run_times": {"this_calculation": ["r²SCAN single point, 3 runs (3 atoms): from 2 s (8×8×8 k-mesh) to 5 s (4×4×4 k-mesh) on 4 vCPUs, summing to 10 s.", "r²SCAN relaxation (3 atoms, 5×5×5 k-mesh, 4 steps): 5 s on 4 vCPUs (Intel Xeon Platinum 8488C).", "r²SCANh relaxation (3 atoms, 4×4×4 k-mesh, 2 steps): 11 s on 16 vCPUs (Intel Xeon).", "r²SCAN single point with band energies, 3 runs (3 atoms, 5×5×5 k-mesh): from 2 s (bands at 11 k-points) to 4 s (bands at 47 k-points) on 4 vCPUs, summing to 9 s.", "r²SCANh single point with band energies (3 atoms, 5×5×5 k-mesh, bands at 1 k-point): 5 s on 16 vCPUs (Intel Xeon).", "Together these used 5.9 vCPU-minutes."]}}